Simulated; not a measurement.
{"formula": "HgCd2Te3", "space_group": "Cmc2_1", "property": "point defect", "of": {"defect": "interstitial Te"}, "method": {"name": "HSE06 supercell at one k-point, with the atoms held where r²SCAN+rVV10 left them after a search in PBEsol, and corrected for its size", "program": "VASP 6.6.1, with our DFT code for the band gap and the permittivities, and pydefect 0.10.1 for the correction"}, "notes": ["Charges from +2 to −2 were calculated, in a supercell of 48 atoms whose images lie 11.0 Å apart. There, at one mean-value k-point, away from Γ, VASP relaxed 16 defect structures with PBEsol, and then, with r²SCAN+rVV10, the best at each charge that the defect held. A relaxation stops, often at its first step in the second functional, once it is predicted to gain under 4 meV more in the first or 8 meV in the second, and that gain is counted. One that runs out of steps may have up to 50 meV left. The size correction (after Kumagai and Oba) uses a static permittivity of 12.5 to 13.5 by axis.", "Each charge's spin was chosen at a k-point that splits degenerate levels, and in PBEsol unless another came close there, so a higher one may be the true one. Only its likeliest places were calculated, so a lower one may have been missed. Only the nearest neighbours are listed, so longer bonds may be left out.", "The remaining notes are on the crystal's structure and ground state.", "The ground state's two gaps alone don't show whether spin–orbit coupling has inverted the bands.", "Without spin–orbit coupling, a narrow gap in r²SCAN+rVV10 of a compound of Sb, Te, Hg or Tl can be too wide as well as too narrow.", "With spin–orbit coupling a gap in r²SCAN+rVV10 is usually too narrow, unless the bands are inverted, so it needn't be nearer the real one than the gap without."], "caution": "Some of these results are doubtful; see the notes after them.", "values": {"host_band_gap_eV": 1.06, "stable_charges": [2, 1, 0], "transition_levels": [{"charges": "+2/+1", "above_valence_band_eV": 0.28, "below_conduction_band_eV": 0.78}, {"charges": "+1/0", "above_valence_band_eV": 0.33, "below_conduction_band_eV": 0.73}]}, "structure": {"cell": {"a": 13.802, "b": 7.971, "c": 7.563}, "sites": [["Hg", "4a", 0, 0.1668, 0], ["Cd", "8b", 0.1669, 0.3333, 0.4988], ["Te", "4a", 0, 0.167, 0.374], ["Te", "8b", 0.1669, 0.3338, 0.8723]], "relaxed_in": "r²SCAN+rVV10", "starting_structure": "a calculated one from the Open Quantum Materials Database"}, "ground_state": {"method": "r²SCAN+rVV10", "program": "our DFT code", "energy_above_hull_meV_per_atom": 8, "magnetic_order": "none"}, "notes_on_the_results": {"notes": ["VASP then ran HSE06 on three of the defect's structures and on the perfect cell, with the atoms held. Those are the states that were stable in r²SCAN or might become so, and the hybrid hasn't tested any other charge. The valence-band top is the perfect cell's highest level, moved by r²SCAN's step from its k-point to the true top, and the gap of 1.1 eV is HSE06's by our DFT code. These values leave out spin–orbit coupling, which narrows the ground state's gap by 0.25 eV.", "As the Fermi level rises through the gap, the defect's charge goes from +2 to +1, then 0. (+2/+1) lies 0.28 eV above the valence-band top and 0.78 eV below the conduction-band bottom. (+1/0) lies 0.33 eV above the valence-band top and 0.73 eV below the conduction-band bottom. No negative state was found to be stable in the gap.", "Counting from the valence-band top, the study from r²SCAN+rVV10's energies, in the same gap, has (+2/+1) at 0.19 eV; (+1/0) at 0.27 eV.", "At a charge of 0, it has 1 Te at 2.73 Å and 2 Cd at 2.77 to 2.83 Å, and one Te atom has moved 1.5 Å away from it. At a charge of +1, with one unpaired electron and 69% of the atoms' spin on two Te, it has 1 Te at 2.74 Å and 2 Hg at 2.80 to 3.32 Å, and one Te atom has moved 1.4 Å away from it. At a charge of +2, it has 2 Te at 2.76 to 2.83 Å and 1 Hg at 3.04 Å, and one Hg atom has moved 1.3 Å away from it.", "That near the valence-band top, and at so high a charge, (+2/+1) may not lie in the gap at all, given the error of the correction for the cell's size.", "The charge +1 is stable by only 0.02 eV, which is within this method's error, so it may not be stable at all.", "Another form of this crystal is 4 meV per atom lower, so this one may be unstable to a distortion that this supercell can't hold."], "on_the_method": {"known_error": "This sort of defect wasn't checked systematically, but donors' levels deeper than 0.1 eV were 0.3 eV from measured ones on average, and anion vacancies' 0.5 eV."}}, "run_times": {"this_property": ["Our DFT code, r²SCAN single point, 2 runs (12 atoms): 16 s (3×3×3 k-mesh) and 32 s (90 k-points) on 4 vCPUs (AMD EPYC).", "Our DFT code, r²SCAN single point with band energies (12 atoms, 60 k-points, bands at 70 k-points): 29 s on 16 vCPUs (AMD EPYC).", "Our DFT code, r²SCAN single point with band energies (12 atoms, 60 k-points, bands at 4 k-points): 26 s on 4 vCPUs (AMD EPYC).", "Our DFT code, HSE06 single point (12 atoms, 36 k-points): 2.9 min on 16 vCPUs (AMD EPYC).", "Our DFT code, r²SCAN single point with band energies (12 atoms, 60 k-points, bands at 4 k-points): 28 s on 4 vCPUs (AMD EPYC).", "Our DFT code, r²SCAN DFPT Γ-point phonons, permittivity and Born charges with their ground state (12 atoms, 90 k-points, further k-points of its own for the field's response): 3.2 min on 16 vCPUs (AMD EPYC).", "pydefect, finite-size charge corrections, 17 runs: 2 to 3 s each on 4 vCPUs, summing to 42 s.", "Its runs, timed or not, include those on the perfect crystal, and the semilocal search for the defect's structures."]}}